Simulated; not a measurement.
{"formula": "MgCoF6", "space_group": "P-31c", "property": "Bader charges", "method": {"name": "r²SCAN+U (U = 2.3 eV on Co), with Bader's analysis of the density", "program": "our DFT code", "known_error": "In our tests on over 100 crystals, our DFT code's and VASP's mean charges of an element differed by 0.01 e in the median, and by about 0.3 e at most, in perchlorates, where our DFT code's match a calculation with all the electrons."}, "notes": ["A Bader charge is not an oxidation state: in a salt it's usually smaller, and in an alloy it also counts how the atoms share the space.", "Our own script averages the atoms' charges, and gives any maximum of the density on a bond between two like atoms of a non-metal or metalloid to those atoms.", "The remaining notes are on the crystal's structure and ground state.", "In our tests on five chlorides and bromides, the gap in r²SCAN with a U was up to 1.5 eV too narrow. We have tested no fluoride, whose gap may be several eV too narrow.", "r²SCAN+U can choose the wrong magnetic order, or give one to a crystal that really has none."], "caution": "The crystal's structure or ground state is in some doubt; see the notes after the results.", "values": {"mean_charges_e": {"Mg": 1.81, "Co": 2.04, "F": -0.64}, "mean_basin_volumes_Å3": {"Mg": 4.6, "Co": 6.1, "F": 12.8}}, "structure": {"cell": {"a": 4.778, "c": 8.826}, "sites": [["Mg", "2c", "1/3", "2/3", 0.25], ["Co", "2b", 0, 0, 0], ["F", "12i", 0.0137, 0.3122, 0.1165]], "relaxed_in": "r²SCAN+U (U = 2.3 eV on Co)", "starting_structure": "a calculated one from the Alexandria database"}, "ground_state": {"method": "r²SCAN+U", "program": "our DFT code", "energy_above_hull_meV_per_atom": 11, "magnetic_order": "antiferromagnetic"}, "notes_on_the_results": {"notes": ["The remaining notes are on the crystal's structure and ground state.", "The crystal lies 11 meV per atom above another structure of this formula, one from the Materials Project in space group R-3."]}, "run_times": {"this_property": ["Our DFT code, r²SCAN+U single point with Bader charges (32 atoms, 160 k-points, spin-polarised): 72 s on 16 vCPUs (AMD EPYC)."]}}